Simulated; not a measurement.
{"formula": "Hf3RhCu2", "space_group": "Cmmm", "property": "orbital make-up of the electronic states", "method": {"name": "r²SCAN, with Löwdin's projections of the states", "program": "our DFT code", "known_error": "In our tests on 61 crystals, our DFT code and VASP agreed within 0.05 eV on a centre and 1 point on a share nine times in ten, but another choice of orbitals often changes a share by 10 to 60% of itself, and typically moves a centre by 0.1 eV, or by 0.3 for an early metal's d and 0.7 for a metal's p."}, "notes": ["Our DFT code projects the states on free atoms' orbitals, made orthogonal by Löwdin's method, and our own script averages over energy, so counts and shares are approximate.", "A shell's centre is the mean energy of the middle 80% of its filled states, over all its element's atoms, and its marks are the means around their 10% and 90% points. Its count includes its share of the bonds, so a formally empty shell has one too.", "Energies are from the Fermi level, and states are counted down to −12 eV, or −17 for Hf 5d. A shell may have gaps between its marks, so its centre is a mean and needn't be a level. Weight in a distant band can pull a mark far out, and the centre too.", "Densities of states are of both spins, and are converged to about 5%, except beside narrow peaks and in dips. Those at the Fermi level are averaged over about 0.1 eV, so beside a steep edge they take in its tail.", "The rest of the states lies in shells that aren't named, such as most elements' outer s, or in no orbital, as between the atoms. Most metals' empty p shells aren't projected on, so their neighbours' counts and shares take in part of that weight.", "These states are calculated without spin–orbit coupling, which would split Hf 5d."], "structure": {"cell": {"a": 4.537, "b": 13.584, "c": 3.283}, "sites": [["Hf", "2a", 0, 0, 0], ["Hf", "4i", 0, 0.3331, 0], ["Rh", "2c", 0.5, 0, 0.5], ["Cu", "4j", 0, 0.1683, 0.5]], "relaxed_in": "r²SCAN", "starting_structure": "a calculated one from the Alexandria database"}, "values": {"filled_shells": {"Hf 5d": {"electrons_per_atom": 3.1, "centre_eV": -2.55, "lower_mark_eV": -4.9, "upper_mark_eV": -0.3}, "Rh 4d": {"electrons_per_atom": 8.3, "centre_eV": -3.43, "lower_mark_eV": -4.7, "upper_mark_eV": -1.9}, "Cu 3d": {"electrons_per_atom": 9.6, "centre_eV": -3.54, "lower_mark_eV": -4.3, "upper_mark_eV": -2.5}}, "states_at_the_fermi_level_per_eV_per_atom": 0.82, "mean_states_per_eV_per_atom_in_ranges_from_the_fermi_level": {"−1.5 to 0 eV": 0.65, "−0.3 to 0 eV": 0.77, "0 to 0.3 eV": 0.78, "0 to 1.5 eV": 0.83}, "shares_at_the_fermi_level_percent": {"Hf 5d": 73, "Cu 3d": 9, "Rh 4d": 5, "the rest": 12}, "states_at_the_fermi_level_per_eV_per_atom_of_its_element": {"Hf 5d": 1.2, "Rh 4d": 0.26, "Cu 3d": 0.23}}, "ground_state": {"method": "r²SCAN", "program": "our DFT code", "energy_above_hull_meV_per_atom": 56, "magnetic_order": "none"}, "notes_on_the_results": {"notes": ["Within 1.5 eV of the Fermi level the density of states, per eV and atom and averaged over about 0.1 eV, is highest (1.08) at +1.25 eV. Within 1.5 eV of the Fermi level it is lowest (0.52) at −1.40 eV."]}, "run_times": {"this_property": ["Our DFT code, r²SCAN single point with density of states (6 atoms, 704 k-points, 4,500-point k-mesh for the density of states): 51 s on 16 vCPUs (Intel Xeon)."]}}